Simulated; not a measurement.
{"formula": "V2Fe3Pt4", "space_group": "C2/m", "property": "Bader charges", "method": {"name": "r²SCAN, with Bader's analysis of the density", "program": "our DFT code", "known_error": "In our tests on over 100 crystals, our DFT code's and VASP's mean charges of an element differed by 0.01 e in the median, and by about 0.3 e at most, in perchlorates, where our DFT code's match a calculation with all the electrons."}, "notes": ["Sites are numbered by element in the order of the structure's list, and are given only where an element's atoms differ by 0.05 e or more.", "A Bader charge is not an oxidation state: in a salt it's usually smaller, and in an alloy it also counts how the atoms share the space.", "Our own script averages the atoms' charges, and gives any maximum of the density on a bond between two like atoms of a non-metal or metalloid to those atoms.", "Electrons between the atoms, as in an electride, count as an atom's unless the density has a maximum there.", "The values leave out spin–orbit coupling.", "The remaining notes are on the crystal's structure and ground state.", "r²SCAN puts the magnetic metals Cr, Fe and Co too low in energy beside many of their compounds, so one that has been made can seem unstable, most of all where that element is among its competing phases.", "r²SCAN can give a metal moments that are too large, or that the real one lacks, and can choose the wrong order."], "structure": {"cell": {"a": 8.556, "b": 3.871, "c": 8.013, "beta": 108.99}, "sites": [["V", "4i", 0.3229, 0, 0.7678], ["Fe", "2a", 0, 0, 0], ["Fe", "4i", 0.3392, 0, 0.4468], ["Pt", "4i", 0.0119, 0, 0.3335], ["Pt", "4i", 0.3357, 0, 0.1109]], "relaxed_in": "r²SCAN", "starting_structure": "a calculated one from the Alexandria database"}, "values": {"mean_charges_e": {"V": 1.19, "Fe": 0.51, "Pt": -0.98}, "charges_of_unlike_sites_e": {"Fe1": 0.66, "Fe2": 0.43, "Pt1": -1.05, "Pt2": -0.9}, "mean_basin_volumes_Å3": {"V": 9.7, "Fe": 10.9, "Pt": 18.3}}, "ground_state": {"method": "r²SCAN", "program": "our DFT code", "energy_above_hull_meV_per_atom": 41, "magnetic_order": "ferrimagnetic"}, "run_times": {"this_property": ["Our DFT code, r²SCAN single point with Bader charges (9 atoms, 675 k-points, spin-polarised): 66 s on 16 vCPUs (AMD EPYC)."]}}